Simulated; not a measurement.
{"formula": "Cu2GeS3", "space_group": "Cc", "property": "the elastic constants, and the bulk, shear and Young's moduli, in a hybrid", "method": {"name": "small strains in a hybrid, starting from the crystal as relaxed in HSEsol", "program": "dft", "run_in": "HSEsol", "as_run": ["The DFT code strained the relaxed crystal in HSEsol. Its stresses are corrected for a coarse k-mesh by runs of r²SCAN."], "in_general": "The crystal is strained slightly along each independent direction, in the hybrid that relaxed it and its own magnetic order. Each cell's atoms are relaxed on a coarse k-mesh, and r²SCAN's change of stress on a fine one corrects for that, except in a magnetic or correlated insulator, or where a strain nearly closes r²SCAN's gap. The moduli are Hill's means at 0 K. The DFT code relaxes the crystal and each strained cell's atoms, and gives the stresses. Our own scripts combine them and fit the constants."}, "notes": ["The DFT code strained the relaxed crystal in HSEsol. Its stresses are corrected for a coarse k-mesh by runs of r²SCAN."], "values": {"bulk_modulus_in_GPa": 85, "shear_modulus_in_GPa": 38, "Young's_modulus_in_GPa": 99}, "structure": {"cell": {"a": 6.385, "b": 11.179, "c": 6.378, "beta": 108.71}, "sites": [["Cu", "4a", 0, 0.0862, 0], ["Cu", "4a", 0.0058, 0.2528, 0.4998], ["Ge", "4a", 0.0233, 0.4134, 0.02], ["S", "4a", 0.3835, 0.08, 0.1377], ["S", "4a", 0.3826, 0.2445, 0.6247], ["S", "4a", 0.3832, 0.4158, 0.1222]], "relaxed_in": "HSEsol", "starting_structure": "a calculated one from the Materials Project"}, "notes_on_the_results": {"notes": ["Elastic constants in GPa (atoms relaxed under strains of about 1%, x along a and y in the plane of a and b): C₁₁ = 146, C₁₂ = 58.2, C₁₃ = 50.0, C₂₂ = 150, C₂₃ = 50.9, C₃₃ = 151, C₄₄ = 32.5, C₅₅ = 32.0, C₆₆ = 42.1, C₁₅ = 13.0, C₂₅ = −14.4, C₃₅ = −0.9, C₄₆ = −12.9.", "A polycrystal, by Hill's mean: bulk modulus 85.0 GPa, shear modulus 37.7 GPa, Young's modulus 98.5 GPa, Poisson's ratio 0.31.", "Held at the hybrid's lattice and not its own, and with its atoms relaxed, r²SCAN gives a bulk modulus of 89.2 GPa and a shear modulus of 37.2 GPa."]}, "run_times": {"this_calculation": ["r²SCAN relaxation in a fixed cell for the elastic constants, 9 runs (12 atoms, 294 k-points, 5 steps): 30 to 95 s each on 16 vCPUs, summing to 9.2 min.", "HSEsol relaxation in a fixed cell for the elastic constants, 8 runs (12 atoms, 36 k-points): from 2.7 min (3 steps) to 14 min (5 steps) on 16 vCPUs, summing to 51 min.", "r²SCAN single point for the elastic constants, 8 runs (12 atoms, 36 k-points): 14 to 17 s each on 4 vCPUs (AMD EPYC), summing to 2.0 min.", "r²SCAN single point for the elastic constants, 8 runs (12 atoms, 294 k-points): 10 to 49 s each on 16 vCPUs, summing to 3.9 min.", "Together these used 17 vCPU-hours."]}}